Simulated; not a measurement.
{"formula": "AgMgCo2F8", "space_group": "Amm2", "property": "band gap and magnetic moments under pressure", "method": {"name": "r²SCAN+U (U = 2.3 eV on Co), from cells of slightly less and more volume with the shape and atoms relaxed, at 0 K", "program": "dft", "known_error": "In our tests of r²SCAN on nine mostly stiff crystals without moments, the gap's dE/d ln V was on average 1.0 eV from the measured one and its dE/dP 7 meV per GPa, though a soft crystal's error per GPa can be many times that, and those tests say nothing of a magnet's slopes."}, "notes": ["The remaining notes are on the crystal's structure and ground state.", "r²SCAN+U can choose the wrong magnetic order, or give one to a crystal that really has none.", "With a U, an order of the d orbitals can distort a crystal far more than it really does."], "caution": "Some of these results are doubtful; see the notes after them.", "values": {"gap_slope_with_pressure_meV_per_GPa": 7.7, "gap_slope_with_log_volume_eV": -0.82, "least_direct_gap_slope_with_log_volume_eV": -0.97, "log_moment_slope_with_log_volume": 0.03, "hydrostatic_bulk_modulus_GPa": 107}, "structure": {"cell": {"a": 6.513, "b": 6.692, "c": 6.7}, "sites": [["Ag", "2a", 0, 0, 0], ["Mg", "2b", 0.5, 0, 0.0021], ["Co", "4c", 0.2604, 0, 0.5017], ["F", "4c", 0.2803, 0, 0.2069], ["F", "4c", 0.2802, 0, 0.7969], ["F", "4d", 0, 0.1843, 0.5061], ["F", "4e", 0.5, 0.201, 0.5]], "relaxed_in": "r²SCAN+U (U = 2.3 eV on Co)", "starting_structure": "a calculated one from the Alexandria database"}, "ground_state": {"method": "r²SCAN+U", "program": "dft", "energy_above_hull_meV_per_atom": 43, "band_gap_eV": 0.46, "magnetic_order": "antiferromagnetic"}, "notes_on_the_results": {"notes": ["With 2% less and more volume (steps of 0.02 in ln V), and the shape and atoms relaxed, in the same magnetic order, the pressure changes by +2.23 and −2.04 GPa, which is a bulk modulus of 107 GPa. Each 1% of volume changes a by 0.24%, b by 0.40% and c by 0.36%.", "The r²SCAN+U gap changes by +16 meV when squeezed and by −17 meV when stretched, so dE/d ln V is −0.82 eV and dE/dP is 7.7 meV per GPa.", "The least direct gap changes by +19 meV when squeezed and by −19 meV when stretched, so its dE/d ln V is −0.97 eV and its dE/dP is 9.1 meV per GPa.", "The integral of the spin density's size, which is 0.57 μB per atom, changes by −0.05% when squeezed and by +0.05% when stretched, so d ln m/d ln V is 0.03.", "A slope of under 1 eV in the volume is within the method's error, so even its sign is unsure.", "The remaining notes are on the crystal's structure and ground state.", "The crystal's structure is within 0.1 Å of space group Cmmm.", "The crystal's relaxation began in space group Cmmm with 12 atoms in the primitive cell, and didn't keep that symmetry.", "The crystal has moments on Ag, which has no U, and in our tests on such compounds the gap in r²SCAN+U was typically a third of HSE06's."]}, "run_times": {"this_property": ["r²SCAN+U relaxation in a fixed cell, 6 runs (24 atoms, 128 k-points, spin-polarised): from 30 s (1 step) to 59 s (4 steps) on 16 vCPUs (AMD EPYC), summing to 4.5 min.", "r²SCAN+U single point with band energies, 3 runs (24 atoms, 128 k-points, bands at 37 k-points, spin-polarised): 28 to 37 s each on 16 vCPUs (AMD EPYC), summing to 96 s.", "Together these used 98 vCPU-minutes."]}}